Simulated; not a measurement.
{"formula": "MgCd3O4", "space_group": "P-43m", "property": "self-trapping of a carrier as a small polaron", "of": {"carrier": "electron"}, "method": {"name": "r²SCAN supercell at one k-point, searched from several distortions in PBEsol, with the carrier's self-interaction avoided by taking its energy from an orbital of the distorted, neutral cell and its forces from a run with a twentieth of it", "program": "VASP 6.6.1, with our DFT code for the permittivities", "known_error": "In 34 cases in oxides and halides, of which only three were free holes, it agreed with measurement on whether a carrier traps itself."}, "notes": ["A starting distortion around a single atom was calculated for Cd, and for no other element.", "The remaining notes are on the crystal's structure and ground state.", "The gap of an oxide of Zn, Cd, In or tetravalent Sn in r²SCAN is often half the real one."], "caution": "The crystal's structure or ground state is in some doubt; see the notes after the results.", "structure": {"cell": {"a": 4.938}, "sites": [["Mg", "1a", 0, 0, 0], ["Cd", "3c", 0, 0.5, 0.5], ["O", "4e", 0.2315, 0.2315, 0.2315]], "relaxed_in": "r²SCAN", "starting_structure": "a calculated one from the Alexandria database"}, "values": {"trapping_energy_eV": 0.0}, "ground_state": {"method": "r²SCAN", "program": "our DFT code", "energy_above_hull_meV_per_atom": 110, "magnetic_order": "none"}, "notes_on_the_results": {"notes": ["The supercell has 64 atoms, and its images lie 9.9 Å apart. In that cell, at one mean-value k-point, away from Γ, VASP relaxed two starting distortions with PBEsol, in which none bound the electron, and then the likeliest of them with r²SCAN. In r²SCAN, at that k-point, the undistorted cell's lowest empty orbital is 60% on O and 37% on Cd, counting only what lies within spheres about the atoms, which would miss much of it if it is s-like.", "No self-trapped electron was found. From the likeliest starting structure it spread too far to count as localised in both functionals, even when the forces that it exerts on the atoms were artificially increased. So the trapping energy is given as 0. A large polaron, wider than the cell, isn't ruled out.", "The remaining notes are on the crystal's structure and ground state.", "Another structure of this formula, one built by analogy with a form of CaCd₃O₄, in space group Cmmm, lies 49 meV per atom below the crystal."]}, "run_times": {"this_property": ["Our DFT code, r²SCAN single point (8 atoms, 5×5×5 k-mesh): 4 s on 4 vCPUs (AMD EPYC 9R45).", "Our DFT code, r²SCAN DFPT Γ-point phonons, permittivity and Born charges with their ground state (8 atoms, 256 k-points, further k-points of its own for the field's response): 47 s on 16 vCPUs (AMD EPYC)."]}}